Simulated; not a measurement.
{"formula": "YOF", "space_group": "Pnma", "property": "point defect", "of": {"defect": "F on O's site"}, "method": {"name": "r²SCAN supercell at one k-point, searched from several starting structures in PBEsol, relaxed in VASP, given its energies by single points in our DFT code, corrected for its size, and set against HSE06's band edges", "program": "VASP 6.6.1 for the supercells' structures, with our DFT code for their energies, our DFT code for the band edges and the permittivity, and pydefect 0.10.1 for the correction", "known_error": "This sort of defect wasn't checked systematically, but donors' levels deeper than 0.1 eV were 0.4 eV from measured ones on average, and anion vacancies' 0.6 eV; formation energies were 0.5 eV off for Schottky and Frenkel pairs, nearly all in halides, and a like calculation of neutral oxygen vacancies was 0.8 eV off. All those tests but the oxygen vacancies' had VASP's energies for the supercells, and not our DFT code's. The cells weren't relaxed again in our DFT code, which would usually change the energies only slightly. A capture's relaxation and emission peak are more sensitive to that."}, "notes": ["Charges from +1 to −3 were calculated, in a supercell of 96 atoms whose images lie 11.0 Å apart. There, at one mean-value k-point, away from Γ, VASP relaxed 20 defect structures with PBEsol, and then, with r²SCAN, the best at each charge that the defect held. A relaxation stops, often at its first step in the second functional, once it is predicted to gain under 4 meV more in the first or 8 meV in the second, and that gain is counted. One that runs out of steps may have up to 50 meV left. The size correction (after Kumagai and Oba) uses a static permittivity of 8.4 to 13.8 by axis.", "The remaining notes are on the crystal's structure and ground state.", "The gap in r²SCAN is typically 20 to 30% too narrow, by our tests."], "caution": "Some of these results are doubtful; see the notes after them.", "values": {"host_band_gap_eV": 6.66, "stable_charges": [1, 0, -1], "further_charges_may_be_stable": true, "transition_levels": [{"charges": "+1/0", "above_valence_band_eV": 5.43, "below_conduction_band_eV": 1.22, "kind": "electron localised at the defect"}, {"charges": "0/-1", "above_valence_band_eV": 5.63, "below_conduction_band_eV": 1.02}], "formation_energy_with_fermi_level_at_valence_band_top_eV": {"+1": -4.49, "0": 0.95, "-1": 6.58}, "formation_energy_with_fermi_level_in_mid_gap_eV": -1.16, "growth_for_these_energies": {"favours_the_defect": "most", "chemical_potentials_from_elements_at_0_K_eV": {"F": -6.06, "O": -6.51}, "in_equilibrium_with": ["elemental Y", "solid Y₃O₂F₅ (structure by analogy)"]}, "opposite_growth": {"chemical_potentials_from_elements_at_0_K_eV": {"F": -3.44, "O": -1.1}, "in_equilibrium_with": ["O₂ gas at 1000 K and 1 bar", "solid Y₂O₃ from the Materials Project"], "adds_to_formation_energy_eV": 2.79}, "unpaired_electrons": {"+1": 0, "0": 1, "-1": 0}, "capture_of_a_carrier": {"charge_before": 0, "captures": "hole", "zero_phonon_line_eV": 5.43, "relaxation_energy_eV": 1.43, "mean_phonon_energy_meV": 50, "huang_rhys_factor": 28.7, "classical_barrier_to_nonradiative_capture_eV": 2.79, "emission_peak_if_radiative_eV": 4.0, "emission_width_at_300_K_eV": 0.73}}, "structure": {"cell": {"a": 10.961, "b": 3.697, "c": 4.064}, "sites": [["Y", "4c", 0.1014, 0.25, 0.2467], ["O", "4c", 0.0165, 0.25, 0.7449], ["F", "4c", 0.2736, 0.25, 0.5884]], "relaxed_in": "r²SCAN", "starting_structure": "a calculated one from the Alexandria database"}, "ground_state": {"method": "r²SCAN", "program": "our DFT code", "energy_above_hull_meV_per_atom": 19, "magnetic_order": "none"}, "notes_on_the_results": {"notes": ["Aligned by the mean electrostatic potential, HSE06's valence-band top lies 0.73 eV below r²SCAN's, and its conduction-band bottom 0.32 eV above r²SCAN's, whose gap is 5.61 eV with the supercell's settings. Unless it is said below, a deep level stays put while those edges move, so its depth changes by that edge's shift.", "The formation energies and levels are from single points in our DFT code with r²SCAN, at the same k-point, on the structures that VASP relaxed: the perfect cell's and the defect's at charges of +1, 0, −1, −2 and −3, and also as the trapped electron distorts it. The elements' energies are our DFT code's too, as the chemical potentials are. The structures, the spins, the orbitals that decide which states count and the relaxation that follows a capture are VASP's. So are r²SCAN's own gap and band edges above, and the energy by which the perfect crystal traps a carrier, which therefore compares only roughly with the energies here.", "At the level (+1/0) the electron is localised on a pair of Y that were 3.63 Å apart. Its energy is taken from the orbital that it fills, in the distorted cell with that orbital empty, since r²SCAN would spread it out, and moves with the conduction-band bottom from r²SCAN to HSE06.", "At a charge of +1, it has 4 Y at 2.33 to 2.40 Å, 4 O at 2.69 to 2.76 Å and 2 F at 2.70 to 2.77 Å, where O had 4 Y at 2.23 to 2.26 Å, 4 O at 2.74 to 2.80 Å and 2 F at 2.75 to 2.89 Å. At a charge of −1, it has 3 Y at 2.34 to 2.38 Å, 4 F at 2.37 to 2.51 Å and 2 O at 2.62 to 2.73 Å, where O had 4 Y at 2.23 to 2.26 Å and 1 O at 2.74 Å (of which 3 Y are now 3.17 to 4.83 Å away), and lies 2.6 Å off the site. At a charge of −3, it has 3 Y at 2.36 to 2.45 Å and 4 F at 2.51 to 2.82 Å, where O had 4 Y at 2.23 to 2.26 Å (of which 2 Y are now 3.21 to 4.45 Å away), and lies 2.2 Å off the site, and 3 F atoms have moved 1.2 to 1.6 Å off their sites. At a charge of 0 the defect has the localised electron. It is shared by two Y, which close from 3.63 to 3.41 Å and hold 38% and 22% of its orbital.", "At a charge of 0 the defect can capture a hole from the valence-band top, which frees 5.43 eV. The atoms then move, by 3.3 amu^½ Å in mass-weighted distance, and give 1.43 eV to phonons, so the emission peaks at 4.00 eV. Of that relaxation, 0.39 eV is the correction for the cell's size, mostly for the ions' polarisation beyond it. The motion and its forces are only those within the cell. By the forces that set off that motion, the phonons' mean energy is 50 meV, and so the Huang–Rhys factor is 29. That makes the band 0.63 eV wide at half its height in the cold, and 0.73 eV at 300 K. The two states' parabolas cross 2.8 eV up, which is the classical barrier to capture without light. Any error in HSE06's gap passes into these energies. Stiff modes rule the phonons' mean energy, so the Huang–Rhys factor is a lower bound. The hole is taken from its band's edge, though by this method it first traps itself in this crystal, by 0.75 eV, which would lower the zero-phonon line by as much. In our tests in GaN, this method's emission peaks were 0.15 to 0.9 eV too low.", "At a charge of −3, but for the move of the conduction-band bottom to HSE06's, electrons are bound hardly more deeply than in the perfect crystal, if at all, and may lie on the host. So that charge isn't counted. By this method an electron also traps itself in the perfect crystal, by 0.69 eV, so no more than the rest of its depth binds it to the defect. Whether a charge more negative than −1 is stable isn't known, since that turns on an energy that this method can't give.", "These numbers aren't settled, and are only for information. With the Fermi level at the valence-band top, the formation energy came out at 12.68 eV at a charge of −2 and 18.66 eV at −3. Counted from the valence-band top, the runs put the level (−1/−3) at 6.04 eV.", "F₂ and O₂ are taken as no richer than at 1000 K and 1 bar, and all else is at 0 K. With the Fermi level less than 4.49 eV above the valence-band top, or less than 0.08 eV below the conduction-band bottom, its energy is below zero, so it would form until it had pushed the Fermi level back.", "The charge 0 is stable by only 0.10 eV, which is within this method's error, so it may not be stable at all. At a charge of −1 and −3 it has moved so far that it is really an interstitial beside a vacancy. Only the nearest neighbours are listed, so longer bonds may be left out. HSE06 often makes so wide a gap too narrow, by a few tenths of an eV or, in the widest, by over 2 eV, so levels may lie further from one edge or both than is given, and one just inside the true gap may be missed. The edges' error also passes into the formation energies of charged states, and of those with a shallow or localised carrier.", "The remaining notes are on the crystal's structure and ground state.", "The crystal lies 19 meV per atom above another structure of this formula, a measured one (COD 2106385) in space group R-3m."]}, "run_times": {"this_property": ["Our DFT code, r²SCAN single point (12 atoms, 60 k-points): 7 s on 4 vCPUs (AMD EPYC).", "Our DFT code, HSE06 single point (12 atoms, 36 k-points): 25 s on 16 vCPUs (AMD EPYC).", "Our DFT code, r²SCAN single point with band energies (12 atoms, 120 k-points, bands at 4 k-points): 13 s on 4 vCPUs (AMD EPYC).", "Our DFT code, r²SCAN DFPT Γ-point phonons, permittivity and Born charges with their ground state (12 atoms, 60 k-points, further k-points of its own for the field's response): 19 s on 16 vCPUs (AMD EPYC).", "pydefect, finite-size charge corrections, 28 runs: 2 to 4 s each on 4 vCPUs (AMD EPYC), summing to 72 s.", "Our DFT code, r²SCAN single point, 7 runs (96 atoms, 1 k-point): from 34 s to 2.6 min (spin-polarised, charged cell) on 4 vCPUs (Intel Xeon), summing to 10 min.", "Our DFT code, r²SCAN single point with band energies (12 atoms, 120 k-points, bands at 18 k-points): 18 s on 4 vCPUs (Intel Xeon).", "Its runs, timed or not, include those on the perfect crystal, and any on an element, but not those behind its hull of competing phases."]}}